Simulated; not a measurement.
{"formula": "KCaNpCl6", "space_group": "P-31c", "property": "relaxed structure and formation energy", "method": {"name": "r²SCAN+U (U = 1 eV on Np)", "program": "dft", "known_error": "On 18 oxides and halides of Np and Pu in our tests, each left out of the fit of its elements' energies, it missed measured formation enthalpies by 0.04 eV per atom on average, but, partly against estimated enthalpies, it put some halides 0.05 to 0.27 too low."}, "notes": ["A learned potential took the relaxation's first steps, and DFT finished it. No distortion of lower symmetry was looked for, except any that an order of spins or orbitals brings, so the crystal may be unstable against one.", "The values with spin–orbit coupling rest on a further run, with no atom moved and the spins started along c. All the others leave it out.", "The hull is built from a list of measured and predicted phases of these elements, in the same method. Most of those were relaxed by a learned potential and then loosely by DFT, which in a few left the potential's cell as it was.", "The energies of the metals with a U, and of O₂, F₂ and Cl₂, each have a shift that is fitted to measured formation enthalpies.", "In our tests on halides, partly against estimated enthalpies, the method favoured trivalent Np too much, by up to 0.25 eV per atom, which bears on the energy above the hull.", "The formation energy is relative to bcc K, fcc Ca, Np's fitted energy and Cl₂'s fitted energy.", "Our list of phases has no other structure of this formula, so none was compared.", "The moments on neptunium are the spins alone, without the orbital moment, which opposes the spin and is usually as large or larger. The real moments on neptunium, and their order, may be quite different, or they may vanish.", "Neptunium has no stable isotope, so this crystal is radioactive.", "The formation energy isn't corrected for spin–orbit coupling.", "In our tests on NpO₂ and PuO₂, the gap in r²SCAN+U was 0.9 to 1.4 eV too narrow (against the measured gaps in McCleskey et al., J. Appl. Phys. 113, 013515, 2013).", "With spin–orbit coupling a gap in r²SCAN+U is usually too narrow, so it needn't be nearer the real one than the gap without.", "r²SCAN+U can choose the wrong magnetic order, or give one to a crystal that really has none."], "caution": "Some of these results are doubtful; see the notes after them.", "values": {"formation_energy_eV_per_atom": -2.475, "energy_above_hull_meV_per_atom": 40, "band_gap_eV": 2.91, "gap_is_direct": false, "least_direct_gap_eV": 2.93, "density_g_per_cm3": 2.97, "volume_Å3_per_atom": 32.85, "magnetic_order": "ferromagnetic", "kind_of_order_is_decided_in_this_method": false, "net_moment_μB_per_formula_unit": 4.0, "band_gap_with_spin_orbit_eV": 2.75, "dimensions_of_bonding": 3, "is_polar": false, "nearest_neighbours_Å": {"Ca–Cl": 2.74, "Np–Cl": 2.77, "K–Cl": 3.17}, "neighbours": {"K": "6 Cl at 3.17 Å [KCl₆ octahedron]", "Ca": "6 Cl at 2.74 Å [CaCl₆ octahedron, angles 82 to 93°]", "Np": "6 Cl at 2.77 Å [NpCl₆ octahedron, angles 81 to 94°]", "Cl": "1 Ca at 2.74 Å, 1 Np at 2.77 Å and 1 K at 3.17 Å"}, "lowest_mixture_of_other_formulas": [{"formula": "K2NpCl5", "space_group": "Pnma", "share_of_atoms": 0.444, "formation_energy_eV_per_atom": -2.386, "structure_is_by_analogy": true}, {"formula": "CaCl2", "space_group": "Pbcn", "share_of_atoms": 0.333, "formation_energy_eV_per_atom": -2.724, "structure_is_from": "the Materials Project"}, {"formula": "NpCl3", "space_group": "P6_3/m", "share_of_atoms": 0.222, "formation_energy_eV_per_atom": -2.461, "structure_is_from": "the Materials Project"}], "energy_above_that_mixture_meV_per_atom": 40}, "structure": {"cell": {"a": 7.233, "c": 13.049}, "sites": [["K", "2b", 0, 0, 0], ["Ca", "2c", "1/3", "2/3", 0.25], ["Np", "2d", "2/3", "1/3", 0.25], ["Cl", "12i", -0.0029, 0.3614, 0.6356]], "relaxed_in": "r²SCAN+U (U = 1 eV on Np)", "before_relaxation": {"source": "a calculated one from the Alexandria database", "space_group": "P-31c", "cell": {"a": 7.228, "c": 13.49}, "sites": [["K", "2b", 0, 0, 0], ["Ca", "2c", "1/3", "2/3", 0.25], ["Np", "2d", "2/3", "1/3", 0.25], ["Cl", "12i", 0.0013, 0.367, 0.6378]]}}, "notes_on_the_results": {"notes": ["Through its 6 Cl, Ca shares edges with 3 Np. Through its 6 Cl, Np shares edges with 3 Ca. That count leaves out K.", "The magnetic order is undecided, since the lowest states are too close to rank with confidence. The spins lie 7.2 Å or more apart and hardly couple, so they would be paramagnetic at all but the lowest temperatures.", "Occupations of the f shells' natural orbitals, out of 1 for each spin, with U = 1 eV on Np: Np, majority 1.00 × 2, 0.99 × 2, 0.05, 0.02 × 2 and minority 0.04, 0.03 × 2, 0.01 × 3, 0.00. These 5f orbitals are found without spin–orbit coupling, which would mix them, so the real states are combinations of them.", "The electrons with a U may settle in several states, and this is the lowest that a search found in this cell.", "The band gap is indirect, from Γ to M. Both edges of the gap belong to the majority spin. The least direct gap within one spin lies at Γ."]}, "run_times": {"relaxation_and_ground_state": ["The learned potential PET-OMat, first guess at the structure, which DFT may not use (18 atoms): 8 s on 4 vCPUs (Intel Xeon).", "r²SCAN+U single point, 6 runs (18 atoms, spin-polarised): from 35 s (12 k-points, light settings) to 1.7 min (32 k-points) on 4 vCPUs (Intel Xeon), summing to 7.0 min.", "r²SCAN+U single point, 6 runs (spin-polarised): from 14 s (18 atoms, 75 k-points) to 59 s (36 atoms, 16 k-points, light settings) on 16 vCPUs, summing to 3.9 min.", "r²SCAN+U search for the lowest filling of the orbitals, 2 runs (18 atoms, 2×2×2 k-mesh, spin-polarised, light settings): 33 to 48 s each on 4 vCPUs (Intel Xeon).", "r²SCAN+U relaxation (18 atoms, 32 k-points, spin-polarised, 7 steps): 45 s on 16 vCPUs (AMD EPYC).", "r²SCAN+U single point with band energies, 3 runs (18 atoms, spin-polarised): from 22 s (12 k-points, bands at 11 k-points) to 48 s (75 k-points, bands at 26 k-points) on 16 vCPUs (Intel Xeon), summing to 1.7 min.", "r²SCAN+U+SOC single point with band energies, 2 runs (18 atoms, 12 k-points): 2.3 min (bands at 11 k-points) and 12 min (with a search for the band edges over many further k-points) on 16 vCPUs (Intel Xeon).", "Together these used 6.0 vCPU-hours."]}}